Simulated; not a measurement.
{"formula": "V3Rh2", "space_group": "I4/mmm", "property": "relaxed structure and formation energy", "method": {"name": "r²SCAN", "program": "dft", "known_error": "On alloys and other crystals with few anions or none in our tests, it missed measured formation enthalpies by 0.05 eV per atom and volumes by 1.5% on average. Its competing phases and elements may have used any of our builds. Put on one zero, their energies agreed within 0.13 meV per atom in nine of ten, but about one magnetic run in fifty ended in another state."}, "notes": ["A learned potential took the relaxation's first steps, and DFT finished it. No distortion of lower symmetry was looked for, except any that an order of spins or orbitals brings, so the crystal may be unstable against one.", "The hull is built from a list of measured and predicted phases of these elements, in the same method. Most of those were relaxed by a learned potential and then loosely by DFT, which in a few left the potential's cell as it was.", "In our tests the cohesive energies of 22 transition metals missed by 0.4 eV per atom on average, and a compound carries its elements' errors in proportion.", "The states at the Fermi level are averaged over about 0.1 eV.", "A label such as V1 counts that element's sites, in the structure's order.", "The formation energy is relative to bcc V and fcc Rh.", "Our list of phases has no other structure of this formula, so none was compared."], "values": {"formation_energy_eV_per_atom": -0.301, "energy_above_hull_meV_per_atom": 110, "cohesive_energy_eV_per_atom": 5.28, "band_gap_eV": 0.0, "states_at_fermi_level_per_eV_per_atom": 1.11, "unenhanced_sommerfeld_coefficient_mJ_per_K2_per_mol_of_atoms": 2.62, "density_g_per_cm3": 8.82, "volume_Å3_per_atom": 13.5, "magnetic_order": "none", "dimensions_of_bonding": 3, "is_polar": false, "nearest_neighbours_Å": {"V–Rh": 2.51, "V–V": 2.56}, "neighbours": {"V1": "12 V (8 at 2.56 and 4 at 2.94 Å) and 2 Rh at 2.89 Å", "V2": "4 Rh at 2.51 Å and 9 V (4 at 2.56, 4 at 2.94 and 1 at 2.99 Å)", "Rh": "5 V (4 at 2.51 and 1 at 2.89 Å) and 8 Rh (4 at 2.89 and 4 at 2.94 Å)"}, "lowest_mixture_of_other_formulas": [{"formula": "VRh", "space_group": "Cmmm", "share_of_atoms": 0.6, "formation_energy_eV_per_atom": -0.442, "structure_is_from": "the Materials Project"}, {"formula": "V3Rh", "space_group": "Pm-3n", "share_of_atoms": 0.4, "formation_energy_eV_per_atom": -0.365, "structure_is_from": "the Materials Project"}], "energy_above_that_mixture_meV_per_atom": 110}, "structure": {"cell": {"a": 2.945, "c": 15.566}, "sites": [["V", "2a", 0, 0, 0], ["V", "4e", 0, 0, 0.4039], ["Rh", "4e", 0, 0, 0.1859]], "relaxed_in": "r²SCAN", "before_relaxation": {"source": "a calculated one from the Open Quantum Materials Database", "space_group": "I4/mmm", "cell": {"a": 2.941, "c": 15.744}, "sites": [["V", "2a", 0, 0, 0], ["V", "4e", 0, 0, 0.4063], ["Rh", "4e", 0, 0, 0.1853]]}}, "notes_on_the_results": {"notes": ["No lower state came from starting with parallel or opposed spins. The first, coarse run had moments, which died in the relaxation."]}, "run_times": {"relaxation_and_ground_state": ["The learned potential PET-OMat, first guess at the structure, which DFT may not use (5 atoms): 12 s on 4 vCPUs (AMD EPYC).", "r²SCAN single point, 2 runs (5 atoms): 7 s (1,600 k-points) and 11 s (128 k-points, spin-polarised) on 4 vCPUs.", "r²SCAN relaxation, 2 runs (5 atoms, 675 k-points, spin-polarised): 32 s (7 steps) and 40 s (6 steps) on 4 vCPUs (Intel Xeon).", "r²SCAN single point, 10 runs (light settings): from 6 s (5 atoms, 675 k-points) to 36 s (10 atoms, 392 k-points, spin-polarised) on 4 vCPUs (Intel Xeon), summing to 3.1 min.", "r²SCAN single point, 4 runs (10 atoms, 400 k-points, spin-polarised, light settings): 7 to 33 s each on 16 vCPUs, summing to 61 s.", "r²SCAN single point with band energies (5 atoms, 675 k-points, bands at 292 k-points): 16 s on 4 vCPUs (Intel Xeon 6975P-C).", "Together these used 37 vCPU-minutes."]}}